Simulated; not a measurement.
{"formula": "C28H18N4O2", "space_group": "P-1", "property": "band gap", "method": {"name": "HSE06, without phonons or spin–orbit coupling, but for the values that name the coupling", "program": "dft", "known_error": ""}, "notes": ["HSE06's band edges were sought on its k-mesh, at points where the ground state's bands lie at or near their edges, and where its own levels pointed to a narrower gap. So a place that symmetry doesn't fix is usually taken from those bands, and is only rough.", "Coordinates of k are in the reciprocal axes of the conventional cell."], "values": {"band_gap_eV": 1.97, "gap_type": "indirect", "valence_top_at": "zone-boundary point k = (0, 0.5, 0)", "conduction_bottom_at": "zone-boundary point k = (0.5, −0.5, 0.5)", "least_direct_gap_eV": 2.09, "least_direct_gap_at": "near k = (−0.26, 0.41, 0.36)", "band_gap_with_spin_orbit_eV": 1.97}, "structure": {"cell": {"a": 6.43, "b": 9.86, "c": 9.654, "alpha": 111.17, "beta": 97.14, "gamma": 106.05}, "sites": [["C", "2i", 0.0301, 0.1584, 0.0618], ["C", "2i", 0.0429, 0.3178, 0.1102], ["C", "2i", 0.1233, 0.9426, 0.8936], ["C", "2i", 0.1494, 0.0992, 0.9579], ["C", "2i", 0.149, 0.7407, 0.6544], ["C", "2i", 0.1979, 0.5895, 0.1708], ["C", "2i", 0.2248, 0.4435, 0.1373], ["C", "2i", 0.2456, 0.8859, 0.78], ["C", "2i", 0.2278, 0.177, 0.5636], ["C", "2i", 0.265, 0.687, 0.5484], ["C", "2i", 0.444, 0.4404, 0.1372], ["C", "2i", 0.4215, 0.0734, 0.3174], ["C", "2i", 0.4616, 0.9774, 0.7903], ["C", "2i", 0.4814, 0.7795, 0.5617], ["H", "2i", -0.0243, 0.6723, 0.6356], ["H", "2i", 0.1099, 0.6583, 0.8754], ["H", "2i", 0.0892, 0.1249, 0.4614], ["H", "2i", 0.1875, 0.5761, 0.4508], ["H", "2i", 0.1776, 0.2466, 0.6606], ["H", "2i", 0.2548, 0.176, 0.9179], ["H", "2i", 0.2733, 0.0862, 0.5854], ["H", "2i", 0.2569, -0.0031, 0.3055], ["H", "2i", 0.4578, 0.9093, 0.1151], ["O", "2i", 0.4174, 0.2817, 0.5477], ["N", "2i", 0.1692, 0.7062, 0.1979], ["N", "2i", 0.376, 0.5596, 0.8625]], "relaxed_in": "r²SCAN+rVV10", "starting_structure": "a measured one from the Crystallography Open Database"}, "ground_state": {"method": "r²SCAN+rVV10", "program": "dft", "energy_above_hull_meV_per_atom": 307, "band_gap_eV": 1.37, "magnetic_order": "none"}, "notes_on_the_results": {"notes": ["Spin–orbit coupling doesn't change the gap in r²SCAN on this structure, and so is taken not to change HSE06's.", "The remaining notes are on the crystal's structure and ground state.", "Its volume ends 8% smaller and its cell's c ends 7% shorter than in the measured structure from which it began. The calculation leaves out thermal and zero-point expansion."]}, "run_times": {"this_property": ["HSE06 single point with band energies (52 atoms, 24 k-points, bands at 6 k-points): 27 s on 32 vCPUs (AMD EPYC).", "r²SCAN single point, 2 runs (52 atoms): 7 s (24 k-points) and 20 s (96 k-points) on 16 vCPUs.", "r²SCAN single point with band energies, 3 runs (52 atoms, 24 k-points): from 13 s (bands at 30 k-points) to 20 s (bands at 93 k-points) on 16 vCPUs, summing to 48 s.", "r²SCAN+SOC single point with band energies (52 atoms, 24 k-points, with a search for the band edges over many further k-points): 22 s on 16 vCPUs (AMD EPYC).", "Together these used 40 vCPU-minutes.", "Of these, the runs added for a study of the band edges with spin–orbit coupling (methods run: r²SCAN, r²SCAN+SOC) used 26 vCPU-minutes.", "A calculation may also rest on runs that weren't added for it."]}}